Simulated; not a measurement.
{"property": "adsorption energy", "adsorbate": "SiMe3(NMe2)", "adsorbate_name": "(dimethylamino)trimethylsilane", "adsorbate_formula": "C5H15NSi", "surface": "bare MgO(100)", "series": ["Adsorption of trimethylsilyl compounds, Me3SiX, on bare MgO(100), changing the group X", "Adsorption of SiMe3(NMe2) on bare oxides, changing the oxide"], "definition": "The energy of the slab with one adsorbate, less those of the relaxed clean slab and the free adsorbate, so that a negative one means binding. It has no zero-point, thermal or spin–orbit term.", "method": "Plane-wave PAW DFT, with a dipole correction and Gaussian smearing of 0.01 eV, extrapolated to none. r²SCAN+rVV10 relaxed the slabs at a cutoff of 570 eV with the Γ point. rev-vdW-DF2, RPBE-D3, HSE06-D3 and ωB97M-V are self-consistent single points on those structures, at 510 eV (570 for ωB97M-V). D3 is the dftd3 library's, with zero damping for RPBE and Becke–Johnson damping for HSE06. The free adsorbate is in a box, at Γ, relaxed from a conformer that the learned potential OrbMol chose. The DFT code's cutoffs are the middle of a smooth edge, and its single points have its search for lower electronic states. The slab's runs have no spin, and that with the adsorbate was tested for a magnetic state.", "slab": "The slab was cut from the bulk crystal, with 3 planes, of which the lowest is held. Its back is bare and relaxed. Its cell has 48 Mg and 48 O, and one adsorbate on one side, which is 0.71 per nm².", "search": "The learned potential PET-MAD with D3 and another learned potential proposed poses from 240 starts and 48 further moves. DFT took a few steps in 10 trials, and went on to relax 4. The search was for the whole molecule, and didn't look for its reactions, whose products may lie much lower. Starts were put in contact, so a barrier may lie between the gas and a structure here.", "known_errors": "Against 25 measured energies of small molecules on bare MgO, TiO₂ and ZnO, r²SCAN+rVV10 passed our check. It missed them by 0.12 eV on average (20% of their mean), always binding too strongly, and changes between like cases by 0.08 eV (23%). The other methods' errors in the energies were 9% in rev-vdW-DF2, 17% in RPBE-D3, 24% in HSE06-D3 and 19% in ωB97M-V. None of those adsorbates had Si, so this case counts as unchecked. In 76 adsorptions of molecules on silicon and, less often, its oxide and nitride, mostly weak ones, the mean differences from our values corrected to CCSD(T) were 8% (0.05 eV) for r²SCAN+rVV10, 10% for rev-vdW-DF2, 12% for ωB97M-V, 15% for RPBE-D3 and 17% for HSE06-D3. In 70 random cases, two searches that were at least as thorough as this one differed by over 0.05 eV in five (by up to 1.2 eV, or about 50%), and in a sixth only one of them found a minimum with the molecule whole. So a lower structure is missed in a few per cent or more. In 25 cases, 1.3 to 2 times the area moved the energy by 0.02 eV on average (1%), and 0.19 at most. In 27 cases on nine crystalline faces, a slab half as thick again moved it by 0.01 eV on average (1%) and 0.08 at most, but on rutile TiO₂(110) the thickness moved it by up to 0.3 eV (12%).", "adsorption_energy_eV": {"r²SCAN+rVV10": -0.87, "rev-vdW-DF2": -0.65, "RPBE-D3": -1.15, "HSE06-D3": -1.14, "ωB97M-V": -0.94}, "agreement": "The 5 functionals agree on the sign. They span 0.50 eV, or 57% of r²SCAN+rVV10's value.", "log10_of_the_desorption_rate_per_s": {"about": "Only an estimate, which takes the binding energy for the barrier. Its prefactor of 1e16 per second is assumed, and could be off by two or three powers of ten. Each 0.1 eV of error in the energy is about another, and r²SCAN+rVV10 mostly binds too strongly, so the true rate is probably higher, and may lie outside the range. A reaction may come first.", "150 °C": {"r²SCAN+rVV10": 6, "range_over_the_functionals": [2, 8]}, "300 °C": {"r²SCAN+rVV10": 8, "range_over_the_functionals": [6, 10]}}, "in_r²SCAN+rVV10": {"geometry": {"about": "A bond here is a distance within 0.4 Å of the sum of two covalent radii, or 0.3 Å with H.", "binding": "Its N is bonded to 1 Mg of the surface.", "bonds_to_the_surface": {"adsorbate N (which had bonds to 2 C and 1 Si) to surface Mg (which had bonds to 5 O)": {"ang": [2.46], "bond_index_ICOBI": [0.1]}}, "height_of_its_lowest_N_over_the_outermost_Mg_and_O_ang": 2.58, "its_most_changed_bonds_free_and_adsorbed_ang": {"Si–N": [[1.735, 1.781]], "C–N": [[1.449, 1.471], [1.449, 1.471]]}, "angles_free_and_adsorbed_deg": {"at its bonded N": [[111.6, 120.0, 120.1], [107.6, 112.5, 112.5]]}, "largest_move_in_the_slab_but_for_H_ang": {"Mg": 0.16}, "shortest_distance_to_its_periodic_images_ang": 6.59}, "parts_of_the_energy_eV": {"straining_the_slab": 0.11, "straining_the_adsorbate": 0.25, "joining_the_two_in_those_shapes": -1.23}, "rVV10's_term_within_the_whole_eV": -0.48, "bader_charges_e": {"net_on_the_adsorbate's_atoms": -0.09, "at_its_closest_bonds_before_and_after": {"adsorbate N (which had bonds to 2 C and 1 Si)": [-1.51, -1.5], "surface Mg (which had bonds to 5 O)": [1.74, 1.75]}}, "dipole_of_the_free_adsorbate_debye": 0.21, "shift_of_the_vacuum_level_on_adsorption_eV": -0.43, "structure": {"about": "In Å, from the slab's nearest atom, with z along the outward normal.", "cell_ang": [[11.866, 0.0, 0.0], [0.0, 11.866, 0.0], [0.0, 0.0, 25.0]], "adsorbate": ["Si 0.91 0.92 3.27", "C 0.71 0.72 5.13", "H 0.95 -0.29 5.47", "H 1.39 1.41 5.64", "H -0.30 0.96 5.47", "C 2.68 0.46 2.84", "H 3.29 0.38 3.74", "H 3.15 1.20 2.19", "H 2.73 -0.51 2.34", "C 0.45 2.68 2.84", "H -0.52 2.73 2.33", "H 1.19 3.16 2.19", "H 0.36 3.29 3.74", "C 0.07 -1.61 2.77", "N -0.20 -0.20 2.44", "C -1.61 0.07 2.76", "H 1.08 -1.89 2.46", "H -0.64 -2.24 2.22", "H -0.06 -1.82 3.84", "H -1.89 1.08 2.46", "H -1.83 -0.06 3.83", "H -2.24 -0.65 2.22"], "nearest_atoms_of_the_slab": ["Mg 0.00 0.00 0.00", "Mg 0.01 2.97 -0.16", "Mg 2.97 0.01 -0.16", "Mg -2.96 0.01 -0.18", "Mg 0.01 -2.96 -0.18", "O -1.49 -1.49 -0.13", "O 1.50 -1.49 -0.12", "O -1.49 1.50 -0.12", "O 1.50 4.46 -0.12", "O 4.46 1.50 -0.12", "O 1.50 1.50 -0.11", "Mg 2.98 2.98 -0.18", "O -1.47 4.46 -0.12", "O 4.46 -1.48 -0.12", "O -4.44 -1.47 -0.12", "O -1.47 -4.44 -0.12", "Mg -2.96 -2.96 -0.18", "Mg 2.98 -2.96 -0.17", "Mg -2.96 2.98 -0.17", "O -4.44 1.49 -0.12", "O 1.49 -4.44 -0.12", "Mg 0.01 5.94 -0.16", "Mg 5.94 0.01 -0.16"]}}, "orbital_levels_from_the_vacuum_eV": {"about": "A thin slab's edges differ from a thick crystal's, and may be those of either face. An empty level within 1.2 eV of the vacuum is left out.", "r²SCAN+rVV10": {"clean_slab_over_the_whole_zone": {"highest_filled": -5.45, "lowest_empty": -1.36}, "free_adsorbate": {"highest_filled": -4.97}, "with_the_adsorbate_on_the_mesh": {"highest_filled": -5.02, "shares_of_those_on_the_adsorbate": [0.0]}}, "HSE06": {"clean_slab_over_the_whole_zone": {"highest_filled": -6.1, "lowest_empty": -1.22}, "free_adsorbate": {"highest_filled": -5.67}, "with_the_adsorbate_on_the_mesh": {"highest_filled": -5.7, "shares_of_those_on_the_adsorbate": [0.0]}}}, "runs_below": "They are those on the slab with its adsorbate, and any that ran out of memory. The references' had like inputs, and are left out with their warnings. The first steps were stopped after six on purpose, which the DFT code can call a failure.", "run_times": ["relaxations with a learned potential, and not DFT (118 atoms): 53 s on one shared H100.", "search for poses with the learned potential PET-MAD-S 1.6.0 and D3 (118 atoms): 1,217 s on 16 vCPUs (Intel Xeon).", "r²SCAN+rVV10 first steps from several poses in the DFT code, 3 runs (118 atoms): 200 to 519 s each on 8 vCPUs (AMD EPYC).", "r²SCAN+rVV10 relaxation, 4 runs (118 atoms): 97 to 343 s each on 8 vCPUs (AMD EPYC).", "r²SCAN+rVV10 single point (118 atoms): 285 s on 8 vCPUs (AMD EPYC).", "rev-vdW-DF2 and RPBE single points (118 atoms): 53 s on 8 vCPUs (AMD EPYC).", "HSE06 single point (118 atoms): 14 s on one H200.", "ωB97M-V single point (118 atoms): 25 s on one H100."]}